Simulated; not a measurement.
{"formula": "CsGeB3O7", "space_group": "Pna2_1", "property": "the band gap in LAK, TASK, mTASK or HLE17, semilocal stand-ins for a hybrid", "method": {"name": "a meta-GGA made for gaps, starting from the crystal as relaxed in r²SCAN", "program": "VASP 6.6.1", "settings": {"functional": "HLE17"}, "run_in": "HLE17", "in_general": "Each meta-GGA is self-consistent on the ground state's structure and magnetic order, without spin–orbit coupling. Against measured gaps, our mean signed errors for s–p semiconductors and for insulators over 4.5 eV were: TASK +0.1 and −0.5 eV, mTASK +0.4 and +0.5, LAK −0.2 and −2.4, HLE17 −0.3 and −1.7, and r²SCAN −0.6 and −2.5. All were low for oxides with empty d shells, and TASK averaged −0.7 in oxides and fluorides. VASP gives the levels, and our own scripts find the band edges. Any check in GPAW calls Libxc through a wrapper of our own for LAK and HLE17, and makes some of its PAW files afresh.", "caveats": ["HLE17's authors scaled its exchange and correlation empirically, partly to match semiconductors' measured band gaps, and this crystal may have been among those used."]}, "structure": {"cell": {"a": 9.58, "b": 9.855, "c": 7.018}, "sites": [["Cs", "4a", 0.0035, 0.1723, 0], ["Ge", "4a", 0.2275, 0.3891, 0.4876], ["B", "4a", 0.0411, 0.718, 0.9531], ["B", "4a", 0.1517, 0.5644, 0.1919], ["B", "4a", 0.1733, 0.509, 0.8612], ["O", "4a", 0.0744, 0.6741, 0.1477], ["O", "4a", 0.0932, 0.6159, 0.8129], ["O", "4a", 0.1043, 0.8507, 0.9147], ["O", "4a", 0.1095, 0.2625, 0.4307], ["O", "4a", 0.1856, 0.5459, 0.3802], ["O", "4a", 0.1997, 0.4767, 0.0523], ["O", "4a", 0.2356, 0.4222, 0.7346]], "relaxed_in": "r²SCAN", "starting_structure": "a measured one from the Crystallography Open Database"}, "values": {"band_gap_in_HLE17_in_eV": 5.8, "excess_of_the_least_direct_gap_over_the_band_gap_in_HLE17_in_eV": 0}, "notes_on_the_results": {"notes": ["Band gap in HLE17, by VASP, on the structure that r²SCAN gave: 5.80 eV, direct, at Γ.", "Band gap in r²SCAN itself, by our DFT code in the ground state: 5.52 eV, direct, at Γ."]}, "run_times": {"this_calculation": ["VASP, HLE17 ground state and band-edge search (48 atoms, 16 k-points): 47 min on 16 vCPUs (Intel Xeon)."]}}